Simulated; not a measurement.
{"formula": "Si(PO4)(OH)", "space_group": "C2/c", "property": "orbital make-up of the electronic states", "method": {"name": "r²SCAN, with Löwdin's projections of the states", "program": "our DFT code", "known_error": "In our tests on 61 crystals, our DFT code and VASP agreed within 0.05 eV on a centre and 1 point on a share nine times in ten, but another choice of orbitals often changes a share by 10 to 60% of itself, and typically moves a centre by 0.1 eV, or by 0.3 for an early metal's d and 0.7 for a metal's p."}, "notes": ["Our DFT code projects the states on free atoms' orbitals, made orthogonal by Löwdin's method, and our own script averages over energy, so counts and shares are approximate.", "A shell's centre is the mean energy of the middle 80% of its filled states, over all its element's atoms, and its marks are the means around their 10% and 90% points. Its count includes its share of the bonds, so a formally empty shell has one too.", "What a shell has below the lowest energy that is counted, as in the 2s bands of N, O and F, is left out, so its count can be short.", "Energies are from the valence-band top, and states are counted down to −12 eV. A shell may have gaps between its marks, so its centre is a mean and needn't be a level. Weight in a distant band can pull a mark far out, and the centre too.", "The shares of the highest filled and the lowest empty state are means over any states that are degenerate with them. Those within 0.3 eV can differ, since a flatter band nearby can outweigh that state.", "The remaining notes are on the crystal's structure and ground state.", "The gap in r²SCAN is typically 20 to 30% too narrow, by our tests."], "caution": "Some of these results are doubtful; see the notes after them.", "structure": {"cell": {"a": 6.854, "b": 6.91, "c": 6.86, "beta": 119.65}, "sites": [["H", "4e", 0, 0.5248, 0.25], ["Si", "4c", 0.25, 0.25, 0], ["P", "4e", 0, 0.12, 0.25], ["O", "4e", 0, 0.6655, 0.25], ["O", "8f", 0.1022, 0.2566, 0.1504], ["O", "8f", 0.1793, 0.0089, 0.9317]], "relaxed_in": "r²SCAN", "starting_structure": "a calculated one from the Materials Project"}, "values": {"filled_shells": {"H 1s": {"electrons_per_atom": 0.3, "centre_eV": -6.63, "lower_mark_eV": -7.9, "upper_mark_eV": -3.9}, "Si 3p": {"electrons_per_atom": 1.0, "centre_eV": -6.9, "lower_mark_eV": -9.4, "upper_mark_eV": -4.1}, "P 3p": {"electrons_per_atom": 1.1, "centre_eV": -6.04, "lower_mark_eV": -8.6, "upper_mark_eV": -2.7}, "O 2p": {"electrons_per_atom": 5.1, "centre_eV": -3.59, "lower_mark_eV": -8.2, "upper_mark_eV": -0.8}}, "shares_within_0.3_eV_of_the_valence_band_top_percent": {"O 2p": 98, "the rest": 1}, "shares_within_0.3_eV_of_the_conduction_band_bottom_percent": {"H 1s": 5, "O 2p": 4, "P 3p": 3, "Si 3p": 1, "the rest": 87}, "shares_of_the_highest_filled_state_percent": {"O 2p": 99, "the rest": 1}, "shares_of_the_lowest_empty_state_percent": {"H 1s": 6, "O 2p": 2, "P 3p": 2, "the rest": 90}}, "ground_state": {"method": "r²SCAN", "program": "our DFT code", "energy_above_hull_meV_per_atom": 16, "magnetic_order": "none"}, "notes_on_the_results": {"notes": ["The rest of the states lies in shells that aren't named, such as most elements' outer s, or in no orbital, as between the atoms. At the conduction-band bottom it is so large that the named shells are a poor description.", "The remaining notes are on the crystal's structure and ground state.", "The crystal's relaxation began in space group P2_1/c with 32 atoms in the primitive cell, and ended within 0.03 Å of the higher symmetry of space group C2/c."]}, "run_times": {"this_property": ["Our DFT code, r²SCAN single point with density of states (16 atoms, 180 k-points, 1,440-point k-mesh for the density of states): 20 s on 16 vCPUs (AMD EPYC)."]}}